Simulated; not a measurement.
{"formula": "C9H10EuNO12", "space_group": "P-1", "property": "relaxed structure and formation energy", "method": {"name": "r²SCAN+rVV10", "program": "dft", "known_error": "On molecular and organic crystals with hydrogen in our tests, none with a Hubbard U, it put 14 formation energies 0.1 eV per atom below their measured enthalpies, and made volumes 5% too small, on average. Its competing phases and elements may have used any of our builds. Put on one zero, their energies agreed within 0.13 meV per atom in nine of ten, but about one magnetic run in fifty ended in another state."}, "notes": ["The hull is built from a list of measured and predicted phases of these elements, in the same method. Most of those were relaxed by a learned potential and then loosely by DFT, which in a few left the potential's cell as it was.", "The formation energy leaves out zero-point energy, which matters with so much hydrogen.", "An organic compound can lie far above the hull and still keep, since its bonds change only over high barriers.", "The groups are judged by their atoms' distances, and leave out bonds to metals.", "A label such as H1 counts that element's sites, in the structure's order.", "Our list of phases has no other structure of this formula, so none was compared.", "r²SCAN puts Eu's filled 4f levels too high, which narrows the gap of a compound of divalent Eu or closes it, and its volume can be 5% too small. It also binds trivalent Eu too weakly, by about 0.6 eV for each Eu atom beyond its usual error, in our test against measurement.", "Beside the open 4f shell of trivalent Ce, Eu or Yb, the gap in r²SCAN+rVV10 usually opens at the 4f levels, and was 4 to 8 times too narrow in our tests on five oxides.", "r²SCAN+rVV10 can choose the wrong magnetic order, or give one to a crystal that really has none."], "caution": "Some of these results are doubtful; see the notes after them.", "values": {"formation_energy_eV_per_atom": -1.019, "energy_above_hull_meV_per_atom": 112, "cohesive_energy_eV_per_atom": 5.08, "band_gap_eV": 0.59, "gap_is_direct": true, "least_direct_gap_eV": 0.59, "density_g_per_cm3": 2.43, "volume_Å3_per_atom": 9.87, "magnetic_order": "ferromagnetic", "kind_of_order_is_decided_in_this_method": false, "net_moment_μB_per_formula_unit": 6.0, "covalent_groups_of_non_metals_per_formula_unit": {"C9H2NO8": 1, "H2O": 4}, "dimensions_of_bonding": 2, "is_polar": false, "nearest_neighbours_Å": {"H–O": 0.98, "H–C": 1.09, "C–O": 1.23, "N–C": 1.33, "C–C": 1.39, "Eu–O": 2.36}, "neighbours": {"N": "2 C at 1.33 Å (121° apart) and 1 Eu at 2.52 Å", "H1, H4, H7, H8 and H9": "1 O at 0.98 to 0.99 Å, facing 1 O at 1.66 to 1.74 Å (O–H···O 161 to 167°)", "H2": "2 O at 1.08 and 1.37 Å (176° apart)", "H3, H6 and H10": "1 O at 0.98 to 0.99 Å, facing 1 O at 1.78 to 1.84 Å (O–H···O 163 to 173°)", "H5": "1 C at 1.09 Å", "Eu": "8 O at 2.36 to 2.84 Å and 1 N at 2.52 Å", "C1, C5, C6 and C9": "2 O at 1.23 to 1.28 Å (122 to 127° apart) and 1 C at 1.49 to 1.51 Å", "C2 and C3": "1 N at 1.33 Å and 2 C at 1.39 to 1.51 Å", "C4 and C7": "3 C at 1.39 to 1.50 Å", "C8": "1 H at 1.09 Å and 2 C at 1.39 Å (C–C–C 120°)", "O1 and O2": "1 C at 1.23 to 1.24 Å", "O3": "1 H at 1.08 Å and 1 C at 1.28 Å", "O4, O5, O8 and O10": "1 C at 1.24 to 1.28 Å and 1 Eu at 2.36 to 2.45 Å", "O6": "2 H at 0.98 Å (106° apart)", "O7": "3 H (2 at 0.98 and 1 at 1.37 Å)", "O9": "1 C at 1.25 Å and 2 Eu at 2.44 and 2.84 Å", "O11 and O12": "2 H at 0.98 to 0.99 Å (106 to 107° apart) and 1 Eu at 2.38 to 2.61 Å"}, "shortest_distances_of_other_pairs_Å": {"Eu–C": 3.01}, "lowest_mixture_of_other_formulas": [{"formula": "NH4HCO3", "space_group": "Pccn", "share_of_atoms": 0.303, "formation_energy_eV_per_atom": -0.965, "structure_is_from": "the Materials Project"}, {"formula": "H2O", "space_group": "R-3", "share_of_atoms": 0.227, "formation_energy_eV_per_atom": -1.067, "structure_is_from": "the Materials Project"}, {"formula": "Eu2(CO3)3", "space_group": "C2", "share_of_atoms": 0.212, "formation_energy_eV_per_atom": -2.217, "structure_is_by_analogy": true}, {"formula": "C", "share_of_atoms": 0.167}, {"formula": "CO2", "space_group": "Pa-3", "share_of_atoms": 0.091, "formation_energy_eV_per_atom": -1.384, "structure_is_from": "the Materials Project"}], "energy_above_that_mixture_meV_per_atom": 112}, "structure": {"cell": {"a": 8.688, "b": 9.438, "c": 8.945, "alpha": 75.24, "beta": 86.19, "gamma": 66.82}, "sites": [["N", "2i", 0.0491, 0.2379, 0.4469], ["H", "2i", 0.2107, 0.95, 0.924], ["H", "2i", 0.2131, 0.6489, -0.0018], ["H", "2i", 0.2417, 1.0055, 0.0653], ["H", "2i", 0.3618, 0.608, 0.8229], ["H", "2i", 0.3666, 0.6924, 0.3479], ["H", "2i", 0.3063, 0.2621, -0.0659], ["H", "2i", 0.3346, 0.4555, 0.9327], ["H", "2i", 0.4097, 0.0295, 0.849], ["H", "2i", 0.4375, 0.1337, 0.6879], ["H", "2i", 0.5057, 0.8112, 1.004], ["Eu", "2i", 0.3224, 0.1864, 0.3115], ["C", "2i", -0.0117, 0.1187, 0.2652], ["C", "2i", 0.0227, 0.2976, 0.5701], ["C", "2i", 0.0651, 0.8015, 0.6035], ["C", "2i", 0.1275, 0.6723, 0.354], ["C", "2i", 0.1587, 0.6065, 0.2145], ["C", "2i", 0.1744, 0.3055, 0.6335], ["C", "2i", 0.2181, 0.7784, 0.5328], ["C", "2i", 0.2494, 0.7111, 0.4067], ["C", "2i", 0.35, 0.8209, 0.5878], ["O", "2i", 0.1017, 0.9408, 0.7728], ["O", "2i", 0.1694, 0.3265, 0.7649], ["O", "2i", 0.1666, 0.7073, 0.0904], ["O", "2i", 0.128, 0.1161, 0.2079], ["O", "2i", 0.186, 0.4658, 0.2234], ["O", "2i", 0.2978, 0.9584, 0.981], ["O", "2i", 0.2819, 0.5704, 0.886], ["O", "2i", 0.3022, 0.2765, 0.5485], ["O", "2i", 0.3695, 0.9448, 0.5156], ["O", "2i", 0.4485, 0.7216, 0.6986], ["O", "2i", 0.3793, 0.2562, 0.0168], ["O", "2i", 0.4954, 0.0408, 0.7732]], "relaxed_in": "r²SCAN+rVV10", "before_relaxation": {"source": "a measured one from the Crystallography Open Database", "space_group": "P-1", "cell": {"a": 8.718, "b": 8.963, "c": 9.39, "alpha": 77.88, "beta": 80.88, "gamma": 71.22}, "sites": [["N", "2i", 0.0674, 0.2282, 0.4592], ["H", "2i", 0.185, 0.984, 0.9295], ["H", "2i", 0.201, 0.6232, 0.0263], ["H", "2i", 0.2507, 0.9829, 0.0622], ["H", "2i", 0.3322, 0.5655, 0.8144], ["H", "2i", 0.3542, 0.6733, 0.3603], ["H", "2i", 0.3805, 0.2733, 0.016], ["H", "2i", 0.3949, 0.4849, 0.9543], ["H", "2i", 0.4031, 0.0888, 0.8265], ["H", "2i", 0.4358, 0.1408, 0.6701], ["H", "2i", 0.4611, 0.8375, 0.9489], ["Eu", "2i", 0.3552, 0.1638, 0.3326], ["C", "2i", 0.0104, 0.1129, 0.2711], ["C", "2i", 0.0301, 0.2996, 0.5756], ["C", "2i", 0.0489, 0.8076, 0.5939], ["C", "2i", 0.1252, 0.6627, 0.349], ["C", "2i", 0.1698, 0.58, 0.2199], ["C", "2i", 0.1716, 0.3337, 0.6215], ["C", "2i", 0.2063, 0.7715, 0.5271], ["C", "2i", 0.2457, 0.6989, 0.4057], ["C", "2i", 0.3411, 0.8084, 0.5853], ["O", "2i", 0.0884, 0.9255, 0.7796], ["O", "2i", 0.1406, 0.4053, 0.7279], ["O", "2i", 0.156, 0.6758, 0.0938], ["O", "2i", 0.1592, 0.0972, 0.2284], ["O", "2i", 0.2233, 0.435, 0.233], ["O", "2i", 0.2625, 0.9958, 0.9668], ["O", "2i", 0.2974, 0.5076, 0.8885], ["O", "2i", 0.3074, 0.2898, 0.55], ["O", "2i", 0.3732, 0.9379, 0.5289], ["O", "2i", 0.4267, 0.7068, 0.6783], ["O", "2i", 0.4496, 0.2283, 0.0787], ["O", "2i", 0.4839, 0.0786, 0.7611]]}}, "measured": ["The calculation began from the structure of COD 7210478 (Yang et al., CrystEngComm, 2011, doi:10.1039/c0ce00397b)."], "notes_on_the_results": {"notes": ["DFT reaches this structure both by itself and after a learned potential has taken the relaxation's first steps. No distortion of lower symmetry was looked for, except any that an order of spins or orbitals brings, so the crystal may be unstable against one.", "The lowest orders that were compared lie within 1 meV per magnetic atom of each other, so in this method the crystal would order only below about 10 K, if at all, unless other pairs of spins couple more strongly.", "The crystal's relaxation moved far from the starting structure.", "Through its 1 N and 8 O, Eu shares an edge with 1 Eu. That count leaves out C.", "The strongest bonds, judged by their lengths, form layers and separate H₂O groups, and the shortest contact between those is H–O at 1.66 Å. Between atoms other than H it is O–O at 2.63 Å.", "The formation energy is relative to N₂ molecules, H₂ molecules, distorted bcc Eu (antiferromagnetic in r²SCAN+rVV10), graphite and O₂ molecules.", "Its Eu has a moment of about 6 μB, which marks it as trivalent, or nearly so. The real trivalent ion has no moment in its ground state, since its orbital moment, which is left out here, cancels its spin. r²SCAN+rVV10 also puts its one empty majority-spin 4f level at or just above the Fermi level, which closes any real gap or makes it far too narrow.", "The magnetic order is undecided, since the lowest states are too close to rank with confidence.", "The band gap is direct, at the zone-boundary point k = (0, 0, 0.5). Both edges of the gap belong to the majority spin. The conduction bands are as low at Γ, to within 0.01 eV. Here k is in the reciprocal axes of the conventional cell."]}, "run_times": {"relaxation_and_ground_state": ["The learned potential PET-OMat, first guess at the structure, which DFT may not use (66 atoms): 44 s on 4 vCPUs (AMD EPYC).", "r²SCAN+rVV10 single point, 33 runs (spin-polarised): from 27 s (66 atoms, 18 k-points) to 90 s (66 atoms, 96 k-points) on 16 vCPUs (AMD EPYC), summing to 25 min.", "r²SCAN+rVV10 relaxation, 10 runs (spin-polarised): from 25 s (66 atoms, 18 k-points, 2 steps) to 5.0 min (132 atoms, 18 k-points, 20 steps) on 16 vCPUs (AMD EPYC), summing to 19 min.", "r²SCAN+rVV10 single point with band energies, 2 runs (66 atoms, 80 k-points, spin-polarised): 93 s (bands at 45 k-points) and 2.2 min (bands at 126 k-points) on 16 vCPUs (AMD EPYC).", "Together these used 13 vCPU-hours."]}}